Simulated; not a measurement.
{"subject": "A step of wet etching: the Si–C bond of Si(OH)₃–CH₃, attacked in water by OH⁻, with 3 further water molecules", "context": "The cluster is a free molecule that stands for one site of a low-k organosilicate, with no lattice to hold it. The etchant is met in TMAH, KOH and ammonia baths. Clusters and etchants are crossed systematically, so this needn't be a workable etch, and one step's rate isn't a film's etch rate.", "cluster_smiles": "O[Si:1](O)(O)[CH3:2]", "etchant_smiles": "[OH-:3]", "numbered_atoms": "1 is the centre, 2 leaves it, and 3 or an atom like it attacks. Protons on N, O, S and halogens are free to move, so the names are of the starting forms.", "total_charge": -1, "method": {"search": "A learned potential (OrbMol-v2), with a correction for the solvent that we fitted to DFT, searched at random for the complexes, intermediates and saddles, with protons passing directly or by way of the other molecules. It kept only paths on which the named etchant breaks the named bond, though a water may bind the centre too, and which leave the cluster's other bonds whole. So an attack by another of the molecules, on another bond or on a capping group may be faster. Most of that search ran on a quicker network that we taught to copy the potential, which then refined the lowest. All structures are closed shells, so no path by way of radicals, or of the solid's own electrons and holes, was searched.", "structures_and_vibrations": "B3LYP-D4 in PySCF, in a C-PCM continuum of water with SMD's radii (but at least 2 Å for metals), then converged the lowest candidates, followed each saddle downhill to both its ends by relaxations in short steps, and gave the vibrations, by differences of its forces. Its basis is def2-SVP on H to F, and def2-TZVP on heavier atoms without the main groups' f functions, with diffuse functions on N, chalcogens and halogens. Every structure, vibration and energy here is from DFT or beyond. ", "energies": "Final energies are single points by PySCF, in the def2-TZVPD basis with density fitting, in SMD's continuum of water at 25 °C, with SMD18's radii for Br and I and at least 2 Å for each metal. Elements past Kr have def2's scalar-relativistic core potentials, and there is no other relativity, no spin–orbit coupling and no counterpoise correction. The second continuum is C-PCM, with 1.2 times the van der Waals radii (1.32 Å for H, and at least 2.4 Å for metals) and no surface tensions. The values in a vacuum are on the same structures. There most ions with two or more negative charges don't bind their last electrons, which only the basis holds in. CCSD(T) is a composite estimate of its basis limit in a vacuum, with ωB97M-V's solvation energy added: Hartree–Fock in quadruple zeta, MP2's correlation extrapolated from triple and quadruple zeta (both by PySCF), and Psi4's DLPNO-CCSD(T) less its local MP2 in triple zeta, with its normal cut-offs, but for a tight one on pairs and looser ones on triples. The bases are jun-cc-pV(n+d)Z for H, B to F and Al to Cl, cc-pwCVnZ for the d block, and aug-cc-pwCVnZ less its highest diffuse shell for the heavier p block, with core potentials from Cu on. The d block's outer cores and the heavier p block's d shells are correlated, and other cores are frozen. On 14 small reactions of ours, the local approximation was 0.014 eV (0.6% of their mean size) from canonical CCSD(T) on average, and at most 0.04 eV (3%), and bound every complex a little too weakly.", "charges_and_bond_orders": "Charges, Wiberg's bond orders (both in intrinsic atomic orbitals) and frontier levels are ωB97M-V's in SMD. Atoms are numbered by their lines in that point's own structure, and angles are in degrees.", "free_energies": "A free energy adds to each method's energy the zero-point and thermal terms of a rigid rotor and harmonic oscillator, with Grimme's free-rotor entropy for soft modes, at 1 mol/L. Each state is the lowest arrangement that was found for it, with no symmetry number or entropy of conformers, so values are for one bond. Changes of conformer and of hydrogen bonds, the moves of protons away from an intermediate's centre or within the reactants' and products' complexes, and a metal's uptake of water are all taken to be fast.", "barriers_and_rates": "The barrier is the largest rise in free energy along the path, from the separate reactants, their complex, or any intermediate that is reached before that rise's top. B3LYP-D4, with estimated thermal terms, judges which minima off the path are so reached. But where such a minimum seemed deep enough to raise the barrier, and its way in lay within about 30 kJ/mol of that top, ωB97M-V at 25 °C settles it for all methods. Every method's barrier is along the path that is lowest by ωB97M-V, which needn't be its own lowest. Rates are Eyring's, with no tunnelling or recrossing. The continuum is that of pure water at 25 °C at every temperature, which is a rough stand-in for a hot or concentrated bath, and its own entropy is counted in the energy. Bringing molecules together costs a gas's entropy here, so a barrier from the separate reactants probably grows too fast with temperature, by roughly 15 kJ/mol in 100 K, and these rates give no reliable activation energy."}, "known_errors": "These calculations missed their check against measurements, in every method. On 31 measured rates of molecules in water, ωB97M-V's barriers are 13 kJ/mol (17%) off on average, which is over a hundredfold in rate. It orders 49 of 53 clearly different pairs of molecules' rates rightly, but its differences are about as far off as the measured ones are large. Against 19 etch rates of Si, Ge and their compounds, each taken as one site's barrier, it's 27 kJ/mol (30%) off, and orders only 16 of 21 clear pairs rightly, so it doesn't predict selectivities. Its 22 activation energies are 30 kJ/mol (51%) too low on average. No molecule tested an oxidation, fluoride's attack on Si, or any bond of Si or Ge but Si–O, and nothing tested HfO₂, ZrO₂, a low-k film or any III–V compound but AlN. Water's own path also runs in such a bath, so a barrier above water's doesn't mean that this etchant slows the step. In our own tests, three new searches in place of the one, with an earlier and less thorough way of following them up, moved 102 barriers by 4 kJ/mol (6%) on average, 13 of them by over 10, and by at most 26. Converging and vibrating the structures again in a triple-zeta basis on every atom moved 21 smaller cases' barriers by 1.2 kJ/mol (1.4%) on average, and by at most 4. The forces leave out the grid's response. Adding it, on a finer grid, moved 34 structures' free energies by 0.3 kJ/mol on average (0.4% of a typical barrier), and by at most 3.", "separate_reactants": {"about": "The zero of every level is the cluster alone at 1 mol/L, and the etchant together with its waters at 1 mol/L, each in the continuum.", "cluster": {"centre": "Si2", "centre's_charge": 1.86, "centre's_neighbours": [{"atoms": "Si2–C1", "group": "CH₃, which leaves", "length_ang": 1.842, "bond_order": 0.79, "charge": -0.95}, {"atoms": "Si2–O3", "group": "OH", "length_ang": 1.65, "bond_order": 0.74, "charge": -0.92, "hydrogen_bonds_accepted": 0, "angle_from_the_leaving_atom": 114}, {"atoms": "Si2–O4", "group": "OH", "length_ang": 1.65, "bond_order": 0.74, "charge": -0.92, "hydrogen_bonds_accepted": 0, "angle_from_the_leaving_atom": 114}, {"atoms": "Si2–O5", "group": "OH", "length_ang": 1.651, "bond_order": 0.75, "charge": -0.92, "hydrogen_bonds_accepted": 0, "angle_from_the_leaving_atom": 106}], "highest_filled_eV": -11.13, "lowest_empty_eV": 0.699}, "etchant_with_its_waters": {"molecules": "OH⁻ + 3 H₂O", "highest_filled_eV": -9.85}}, "mechanism": "associative: the centre takes a new group, and the bond breaks afterwards", "lowest_path_found": [{"point": "the reactants' complex", "molecules": "SiCH₅O₃⁻ + 4 H₂O", "free_energy_at_25_C_kJ_per_mol": {"ωB97M-V": 0.1, "PBE0-D3(BJ)": 0.1, "r²SCAN-D4": -5.6, "LC-ωPBE-D3(BJ)": 7.7, "CCSD(T)": 0.6, "ωB97M-V in C-PCM": -3.8}, "energy_without_thermal_terms_by_ωB97M-V_kJ_per_mol": -78.1, "centre": "Si2", "centre's_charge": 1.77, "centre's_neighbours": [{"atoms": "Si2–C5", "group": "CH₃, which leaves", "length_ang": 1.858, "bond_order": 0.77, "charge": -0.94}, {"atoms": "Si2–O1", "group": "O", "length_ang": 1.604, "bond_order": 0.94, "charge": -1.09, "hydrogen_bonds_accepted": 2, "angle_from_the_leaving_atom": 115}, {"atoms": "Si2–O3", "group": "OH", "length_ang": 1.678, "bond_order": 0.7, "charge": -0.95, "hydrogen_bonds_accepted": 0, "angle_from_the_leaving_atom": 105}, {"atoms": "Si2–O4", "group": "OH", "length_ang": 1.676, "bond_order": 0.7, "charge": -0.96, "hydrogen_bonds_accepted": 0, "angle_from_the_leaving_atom": 106}]}, {"point": "saddle 1", "what": "Between the two ends of its descents, Si2–O8 forms.", "unstable_mode_per_cm": "168i", "that_mode_mostly_changes": ["Si2–O8"], "free_energy_at_25_C_kJ_per_mol": {"ωB97M-V": 50.7, "PBE0-D3(BJ)": 56.5, "r²SCAN-D4": 47.6, "LC-ωPBE-D3(BJ)": 60.3, "CCSD(T)": 54.2, "ωB97M-V in C-PCM": 47.3}, "energy_without_thermal_terms_by_ωB97M-V_kJ_per_mol": -24.8, "centre": "Si2", "centre's_charge": 1.8, "centre's_neighbours": [{"atoms": "Si2–C5", "group": "CH₃, which leaves", "length_ang": 1.864, "bond_order": 0.78, "charge": -0.93}, {"atoms": "Si2–O1", "group": "OH", "length_ang": 1.674, "bond_order": 0.71, "charge": -0.93, "hydrogen_bonds_accepted": 0, "angle_from_the_leaving_atom": 119}, {"atoms": "Si2–O3", "group": "OH", "length_ang": 1.699, "bond_order": 0.66, "charge": -0.95, "hydrogen_bonds_accepted": 0, "angle_from_the_leaving_atom": 99}, {"atoms": "Si2–O4", "group": "OH", "length_ang": 1.661, "bond_order": 0.74, "charge": -0.93, "hydrogen_bonds_accepted": 0, "angle_from_the_leaving_atom": 119}, {"atoms": "Si2–O8", "group": "OH", "length_ang": 2.38, "bond_order": 0.2, "charge": -0.9, "hydrogen_bonds_accepted": 2, "angle_from_the_leaving_atom": 83}]}, {"point": "intermediate 1", "what": "an adduct", "molecules": "SiCH₇O₄⁻ + 3 H₂O", "free_energy_at_25_C_kJ_per_mol": {"ωB97M-V": 36.7, "PBE0-D3(BJ)": 44.0, "r²SCAN-D4": 38.0, "LC-ωPBE-D3(BJ)": 45.3, "CCSD(T)": 36.8, "ωB97M-V in C-PCM": 35.4}, "energy_without_thermal_terms_by_ωB97M-V_kJ_per_mol": -47.8, "centre": "Si2", "centre's_charge": 1.77, "centre's_neighbours": [{"atoms": "Si2–C5", "group": "CH₃, which leaves", "length_ang": 1.886, "bond_order": 0.75, "charge": -0.92}, {"atoms": "Si2–O1", "group": "OH", "length_ang": 1.72, "bond_order": 0.64, "charge": -0.9, "hydrogen_bonds_accepted": 1, "angle_from_the_leaving_atom": 118}, {"atoms": "Si2–O3", "group": "OH", "length_ang": 1.717, "bond_order": 0.65, "charge": -0.89, "hydrogen_bonds_accepted": 1, "angle_from_the_leaving_atom": 123}, {"atoms": "Si2–O4", "group": "OH", "length_ang": 1.82, "bond_order": 0.51, "charge": -0.91, "hydrogen_bonds_accepted": 1, "angle_from_the_leaving_atom": 93}, {"atoms": "Si2–O6", "group": "OH", "length_ang": 1.783, "bond_order": 0.57, "charge": -0.97, "hydrogen_bonds_accepted": 0, "angle_from_the_leaving_atom": 92}]}, {"point": "saddle 2", "what": "Between the two ends of its descents, Si2–C5 breaks and H11 moves from O3 to C5.", "unstable_mode_per_cm": "324i", "that_mode_mostly_changes": ["C5–H11", "Si2–C5"], "free_energy_at_25_C_kJ_per_mol": {"ωB97M-V": 123.7, "PBE0-D3(BJ)": 127.6, "r²SCAN-D4": 122.9, "LC-ωPBE-D3(BJ)": 142.1, "CCSD(T)": 124.9, "ωB97M-V in C-PCM": 113.8}, "energy_without_thermal_terms_by_ωB97M-V_kJ_per_mol": 54.4, "centre": "Si2", "centre's_charge": 1.88, "centre's_neighbours": [{"atoms": "Si2–C5", "group": "CH₃, which leaves", "length_ang": 2.77, "bond_order": 0.19, "charge": -1.08}, {"atoms": "Si2–O1", "group": "OH", "length_ang": 1.653, "bond_order": 0.73, "charge": -0.95, "hydrogen_bonds_accepted": 0, "angle_from_the_leaving_atom": 178}, {"atoms": "Si2–O3", "group": "OH", "length_ang": 1.665, "bond_order": 0.69, "charge": -0.92, "hydrogen_bonds_accepted": 1, "angle_from_the_leaving_atom": 73}, {"atoms": "Si2–O4", "group": "OH", "length_ang": 1.654, "bond_order": 0.73, "charge": -0.92, "hydrogen_bonds_accepted": 0, "angle_from_the_leaving_atom": 82}, {"atoms": "Si2–O7", "group": "OH", "length_ang": 1.67, "bond_order": 0.68, "charge": -0.89, "hydrogen_bonds_accepted": 1, "angle_from_the_leaving_atom": 79}], "other_changing_bonds": [{"atoms": "C5–H11", "length_ang": 1.916, "bond_order": 0.12}]}, {"point": "the products' complex", "molecules": "SiH₃O₄⁻ + CH₄ + 3 H₂O", "free_energy_at_25_C_kJ_per_mol": {"ωB97M-V": -99.9, "PBE0-D3(BJ)": -93.5, "r²SCAN-D4": -104.9, "LC-ωPBE-D3(BJ)": -92.5, "CCSD(T)": -102.3, "ωB97M-V in C-PCM": -97.5}, "energy_without_thermal_terms_by_ωB97M-V_kJ_per_mol": -160.0, "centre": "Si2", "centre's_charge": 1.88, "centre's_neighbours": [{"atoms": "Si2–C5", "group": "CH₄, which leaves", "length_ang": 4.046, "bond_order": 0, "charge": -0.67}, {"atoms": "Si2–O1", "group": "OH", "length_ang": 1.655, "bond_order": 0.72, "charge": -0.96, "hydrogen_bonds_accepted": 0}, {"atoms": "Si2–O3", "group": "OH", "length_ang": 1.666, "bond_order": 0.69, "charge": -0.93, "hydrogen_bonds_accepted": 0}, {"atoms": "Si2–O4", "group": "OH", "length_ang": 1.663, "bond_order": 0.69, "charge": -0.94, "hydrogen_bonds_accepted": 0}, {"atoms": "Si2–O6", "group": "O", "length_ang": 1.586, "bond_order": 0.97, "charge": -1.09, "hydrogen_bonds_accepted": 2}], "imaginary_modes_counted_as_real_per_cm": ["10i"]}], "barrier": {"at_25_C_kJ_per_mol": {"ωB97M-V": 123.7, "PBE0-D3(BJ)": 127.6, "r²SCAN-D4": 128.5, "LC-ωPBE-D3(BJ)": 142.1, "CCSD(T)": 124.9, "ωB97M-V in C-PCM": 117.6}, "range_over_the_methods_kJ_per_mol": 24.5, "that_range_as_percent_of_ωB97M-V's_barrier": 20, "by_ωB97M-V_it_runs": "from the separate reactants to saddle 2", "its_parts_by_ωB97M-V_kJ_per_mol": {"energy_in_a_vacuum": -33.1, "the_continuum": 87.5, "zero_point_energy": 13.5, "thermal_enthalpy": -3.6, "minus_T_times_entropy": 59.4}, "the_same_rise_by_the_structures'_B3LYP-D4_kJ_per_mol": 149.1}, "rates": [{"celsius": 25, "barrier_by_ωB97M-V_kJ_per_mol": 123.7, "log10_of_the_rate_per_second_with_1_mol_per_L_of_etchant": {"ωB97M-V": -8.9, "PBE0-D3(BJ)": -9.6, "r²SCAN-D4": -9.7, "LC-ωPBE-D3(BJ)": -12.1, "CCSD(T)": -9.1, "ωB97M-V in C-PCM": -7.8}, "log10_of_the_dilute_rate_constant_from_the_separate_reactants_by_ωB97M-V_L_per_mol_s": -8.9}, {"celsius": 80, "barrier_by_ωB97M-V_kJ_per_mol": 134.5, "log10_of_the_rate_per_second_with_1_mol_per_L_of_etchant": {"ωB97M-V": -7.0, "PBE0-D3(BJ)": -7.6, "r²SCAN-D4": -6.9, "LC-ωPBE-D3(BJ)": -9.7, "CCSD(T)": -7.2, "ωB97M-V in C-PCM": -5.6}}], "net_reaction": {"about": "That bond's reaction with the neutral reagent, between separate molecules in the continuum with no explicit water, each at 1 mol/L but for water, which is pure. Against eight measured equilibria, ωB97M-V's net reactions are 28 kJ/mol (109%) too favourable for the four in which HF replaces a borate's OH, and 6 (47%) off on average for the rest.", "smiles": "C[Si](O)(O)O + O >> C + O[Si](O)(O)O", "free_energy_at_25_C_kJ_per_mol": {"ωB97M-V": -99.2, "PBE0-D3(BJ)": -93.7, "r²SCAN-D4": -103.7, "LC-ωPBE-D3(BJ)": -94.5, "CCSD(T)": -100.1, "ωB97M-V in C-PCM": -107.6}, "energy_without_thermal_terms_by_ωB97M-V_kJ_per_mol": -90.0}, "starts_in_the_search": 7891, "series": ["Si–CH₃, with OH or F on the centre, in which what changes is the number of F groups on the centre", "Si–CH₃, with OH or OSiH₃ on the centre, in which what changes is the number of OSiH₃ groups on the centre", "Si–CH₃, with OH or CH₃ on the centre, in which what changes is the number of CH₃ groups on the centre", "Si(OH)₃ bound to an organic group, in which what changes is the group that leaves", "Si(OH)₃ bound to a bridging C, in which what changes is the group that leaves", "Si(OH)₃–CH₃ with each etchant"], "structures_ang": {"the separate cluster": ["C -1.303 -0.130 0.599", "Si 0.368 -0.042 -0.171", "O 1.531 -0.867 0.659", "O 0.465 -0.794 -1.636", "O 0.737 1.563 -0.290", "H -1.301 0.343 1.595", "H -1.620 -1.178 0.714", "H -2.048 0.391 -0.025", "H 1.711 -0.606 1.575", "H -0.128 -0.497 -2.342", "H 1.587 1.818 -0.679"], "the reactants' complex": ["O -1.085 -0.680 0.211", "Si -0.407 -0.431 -1.221", "O 1.184 -0.962 -1.245", "O -0.394 1.197 -1.616", "C -1.233 -1.287 -2.649", "O 0.423 -1.352 2.213", "O 0.688 2.475 0.670", "O 2.314 0.206 1.084", "O -1.650 1.385 1.703", "H -1.494 0.585 1.098", "H 1.738 -0.613 -0.515", "H -0.013 1.769 -0.913", "H -1.240 -2.378 -2.499", "H -0.715 -1.078 -3.600", "H -2.278 -0.953 -2.752", "H -0.184 -1.151 1.419", "H 1.338 1.767 0.875", "H 0.630 -2.295 2.148", "H 3.200 0.157 1.471", "H 1.736 -0.391 1.631", "H -2.428 1.833 1.341", "H -0.132 2.195 1.144"], "saddle 1": ["O 1.981 0.737 -1.111", "Si 0.976 1.300 0.103", "O 2.037 2.442 0.779", "O 0.833 0.305 1.426", "C -0.438 2.429 -0.344", "O -2.470 -0.731 0.619", "O 0.590 -2.721 -0.816", "O -0.422 -0.346 -0.897", "O -0.473 -2.306 1.746", "H 1.548 0.007 -1.582", "H -1.701 -0.547 -0.036", "H 0.343 -0.535 1.357", "H -1.358 2.124 0.177", "H -0.215 3.472 -0.071", "H -0.647 2.392 -1.424", "H -3.143 -1.198 0.101", "H 0.223 -1.772 -0.928", "H -0.063 -2.616 0.907", "H -0.716 -0.020 -1.760", "H 1.554 -2.624 -0.820", "H 2.863 2.077 1.128", "H -1.303 -1.868 1.447"], "intermediate 1": ["O -0.378 -0.024 1.533", "Si -0.597 0.912 0.107", "O -0.586 0.119 -1.416", "O 1.214 0.997 -0.057", "C -0.757 2.780 0.300", "O -2.364 0.685 0.161", "O 2.718 -1.153 -0.515", "O 0.804 -2.479 1.027", "O -1.084 -2.626 -1.088", "H -1.232 -0.226 1.943", "H 0.304 0.065 -1.795", "H 1.629 1.476 0.674", "H 0.020 3.187 0.969", "H -0.608 3.260 -0.683", "H -1.741 3.094 0.679", "H -2.646 -0.193 -0.134", "H 2.164 -0.328 -0.375", "H 2.654 -1.342 -1.463", "H 0.382 -1.628 1.297", "H 1.559 -2.173 0.475", "H -1.002 -1.668 -1.294", "H -0.451 -2.734 -0.345"], "saddle 2": ["O 0.080 1.658 1.315", "Si 0.008 1.175 -0.264", "O 1.412 0.313 -0.503", "O -0.096 2.658 -0.990", "C -0.007 0.330 -2.901", "O -2.006 -1.457 1.762", "O -1.384 0.251 -0.298", "O 2.273 -1.476 1.372", "O 0.275 -0.494 3.044", "H 0.156 0.940 1.988", "H 1.237 0.072 -1.467", "H -0.103 2.545 -1.955", "H -0.913 -0.286 -3.094", "H 0.820 -0.225 -3.397", "H -0.141 1.245 -3.517", "H -2.840 -1.169 2.162", "H -1.451 -0.139 -1.190", "H -1.860 -0.842 1.002", "H 1.993 -0.879 0.633", "H 2.096 -2.373 1.053", "H 0.999 -0.933 2.540", "H -0.549 -0.913 2.704"], "the products' complex": ["O 1.988 -1.161 -0.518", "Si 1.830 0.486 -0.490", "O 1.248 1.013 -1.960", "O 3.381 1.072 -0.607", "C -2.080 -0.395 -1.050", "O 0.983 1.012 0.743", "O -0.289 -0.498 2.418", "O -0.887 2.845 0.422", "O 0.125 -2.656 0.843", "H 1.303 -1.700 -0.052", "H 0.287 0.989 -2.064", "H 3.989 0.814 0.100", "H -3.017 -0.838 -1.417", "H -1.235 -1.048 -1.311", "H -1.935 0.592 -1.514", "H -2.125 -0.280 0.042", "H 0.202 0.111 1.768", "H -1.206 -0.186 2.416", "H -1.609 2.386 -0.029", "H -0.170 2.147 0.524", "H -0.648 -2.781 0.271", "H -0.133 -1.925 1.465"]}, "run_times": ["search by a learned potential (OrbMol-v2) plus a model of solvation, 3 runs (11 to 22 atoms): 84 to 917 s each on 16 vCPUs (AMD EPYC, Intel Xeon).", "convergence of saddles, with the descents to their ends, by B3LYP-D4 in C-PCM water, in PySCF, 2 runs (22 atoms): 360 to 512 s each on 8 vCPUs (AMD EPYC).", "relaxation of the lowest candidates by B3LYP-D4 in C-PCM water, in PySCF, 3 runs (22 atoms): 241 to 360 s each on 8 vCPUs (AMD EPYC).", "vibrations by B3LYP-D4 in C-PCM water, in PySCF, 5 runs (22 atoms): 334 to 484 s each on 16 vCPUs (AMD EPYC).", "relaxation of the lowest candidates by B3LYP-D4 in C-PCM water, in PySCF, 5 runs (3 to 11 atoms): 17 to 108 s each on 4 vCPUs (AMD EPYC).", "vibrations by B3LYP-D4 in C-PCM water, in PySCF, 5 runs (3 to 11 atoms): 7 to 157 s each on 4 vCPUs (AMD EPYC).", "search by a learned potential (OrbMol-v2) plus a model of solvation, 3 runs (3 to 9 atoms): 10 to 208 s each on 4 vCPUs (AMD EPYC).", "def2-TZVPD single points in PySCF, in four functionals in SMD water, and in ωB97M-V also in C-PCM and a vacuum, 10 runs (3 to 22 atoms): 18 to 565 s each on 4 vCPUs (AMD EPYC, Intel Xeon)."]}